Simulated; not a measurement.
{"formula": "LiSr2CoN2", "space_group": "P4_2/mnm", "property": "Bader charges", "method": {"name": "r²SCAN, with Bader's analysis of the density", "program": "our DFT code", "known_error": "In our tests on over 100 crystals, our DFT code's and VASP's mean charges of an element differed by 0.01 e in the median, and by about 0.3 e at most, in perchlorates, where our DFT code's match a calculation with all the electrons."}, "notes": ["A Bader charge is not an oxidation state: in a salt it's usually smaller, and in an alloy it also counts how the atoms share the space.", "Our own script averages the atoms' charges, and gives any maximum of the density on a bond between two like atoms of a non-metal or metalloid to those atoms.", "The remaining notes are on the crystal's structure and ground state.", "r²SCAN can choose the wrong magnetic order, or give one to a crystal that really has none."], "caution": "The crystal's structure or ground state is in some doubt; see the notes after the results.", "structure": {"cell": {"a": 5.381, "c": 7.329}, "sites": [["Li", "2a", 0, 0, 0], ["Sr", "4d", 0, 0.5, 0.25], ["Co", "2b", 0, 0, 0.5], ["N", "4f", 0.2644, 0.2644, 0]], "relaxed_in": "r²SCAN", "starting_structure": "a calculated one from the Materials Project"}, "values": {"mean_charges_e": {"Li": 0.86, "Sr": 1.39, "Co": -0.01, "N": -1.82}, "mean_basin_volumes_Å3": {"Li": 4.0, "Sr": 19.1, "Co": 24.3, "N": 19.7}}, "ground_state": {"method": "r²SCAN", "program": "our DFT code", "energy_above_hull_meV_per_atom": 0, "magnetic_order": "ferromagnetic"}, "notes_on_the_results": {"notes": ["The remaining notes are on the crystal's structure and ground state.", "Without a U, the gap in r²SCAN of a compound with moments on an open d shell can be several times too narrow."]}, "run_times": {"this_property": ["Our DFT code, r²SCAN single point with Bader charges (12 atoms, 256 k-points, spin-polarised): 42 s on 4 vCPUs (AMD EPYC)."]}}